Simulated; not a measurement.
{"formula": "SrRuO3", "space_group": "P6_3/mmc", "property": "Mössbauer parameters", "of": {"nucleus": "99Ru"}, "method": {"name": "r²SCAN", "program": "dft", "known_error": "In our tests its isomer shifts missed 11 measured ones by 0.06 mm/s on average, of a range of 1.9."}, "notes": ["The parameters are for atoms at rest. Velocities are for the γ ray of 89.4 keV. The coupling is eQVzz, for the excited level's tabulated quadrupole moment Q of +231 mb (Stone, IAEA, INDC(NDS)-0833, 2021).", "The hyperfine field rests on the calculated magnetic order, leaves out its orbital and dipolar parts, which can be as large, and isn't given as a value. In our tests on two oxides, with parallel spins, it was 0.9 and 2.9 times the measured one.", "The isomer shift is against Ru metal, from the density at the nucleus by a straight line that is fitted to the measured shifts of 11 sites. Four of those are complex ions, which we calculated in salts of our own choice. We haven't compared this nucleus's calculated couplings with measured ones.", "The gradients are those of the magnetic state, whose order, uneven filling of the orbitals or slight distortion can give a site a gradient or an asymmetry that the structure's symmetry forbids.", "The gradient at Ru depends on how its open d shell is filled, which spin–orbit coupling, left out here, can change. In our tests on four salts of Fe with nearly degenerate d orbitals, the splittings were mostly 1.6 to 3 times too large.", "The remaining notes are on the crystal's structure and ground state.", "Without a U, r²SCAN can turn an insulating oxide or halide with moments into a metal.", "r²SCAN can give a metal moments that are too large, or that the real one lacks, and can choose the wrong order."], "caution": "The crystal's structure or ground state is in some doubt; see the notes after the results.", "values": {"sites": {"Ru": {"isomer_shift_mm_per_s": -0.24, "quadrupole_coupling_mm_per_s": 0.59, "Vzz_1e21_V_per_m2": 7.57, "asymmetry": 0, "Vzz_axis": "along c", "contact_hyperfine_field_T": null}}}, "structure": {"cell": {"a": 5.584, "c": 9.354}, "sites": [["Sr", "2a", 0, 0, 0], ["Sr", "2c", "1/3", "2/3", 0.25], ["Ru", "4f", "1/3", "2/3", 0.6188], ["O", "6g", 0.5, 0, 0], ["O", "6h", 0.8295, 0.659, 0.25]], "relaxed_in": "r²SCAN", "starting_structure": "a calculated one from the Open Quantum Materials Database"}, "ground_state": {"method": "r²SCAN", "program": "dft", "energy_above_hull_meV_per_atom": 44, "magnetic_order": "antiferromagnetic"}, "notes_on_the_results": {"notes": ["At Ru the calculation gives a contact hyperfine field of size 22.6 T.", "By Löwdin's projections, Ru's d orbitals hold 6.31 electrons, and dxy + dx²−y² − (dxz + dyz)/2 − dz² is +0.20, with z along the axis of Vzz. These counts move charge from anions to cations, so they compare only between sites with like neighbours, and to about 0.03 electron. A positive imbalance makes Vzz more positive, but uneven p orbitals, which aren't counted, often outweigh it.", "The remaining notes are on the crystal's structure and ground state.", "The crystal lies 44 meV per atom above another structure of this formula, one from the Materials Project in space group Pnma.", "The ground state leaves out spin–orbit coupling, which is strong on Ru, and can change or remove the moments, and with them the order and any gap."]}, "run_times": {"this_property": ["r²SCAN single point with electric field gradients, 2 runs (20 atoms, spin-polarised): 32 s (486 k-points) and 83 s (1,008 k-points) on 16 vCPUs (AMD EPYC).", "r²SCAN single point (20 atoms, 486 k-points, spin-polarised): 56 s on 16 vCPUs (AMD EPYC).", "Together these used 46 vCPU-minutes."]}}